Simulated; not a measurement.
{"formula": "AgScSe2", "space_group": "P-3m1", "property": "electronic permittivity and Born charges", "method": {"name": "HSE06 perturbation theory, with the ions held, on the structure from r²SCAN", "program": "dft", "known_error": "In our tests of HSE06 on 19 crystals without moments, the electronic permittivity was typically 2% from the measured one, and at worst 35% too low."}, "notes": ["The indices and the reflectance, at normal incidence, hold well below the gap and above the vibrations, and the polarisability is by Clausius and Mossotti's relation. A single permittivity is a mean over directions, and the single index and the reflectance follow from the mean electronic permittivity. The principal indices are listed lowest first, and the birefringence is their spread.", "Tensors have x along a and y in the plane of a and b, and a Born tensor is that of the atom at its site's listed position, with a row for each direction of the field.", "The structure's stability wasn't tested in HSE06.", "The remaining notes are on the crystal's structure and ground state.", "r²SCAN puts Cu's and Ag's filled d levels too high, so such a compound's gap is typically 0.6 to 1.1 eV too narrow, and can close."], "caution": "Some of these results are doubtful; see the notes after them.", "values": {"electronic_permittivity": 8.91, "refractive_index": 2.98, "principal_refractive_indices": [2.946, 3.004, 3.004], "birefringence": 0.058, "reflectance_below_the_gap": 0.248, "electronic_polarisability_Å3_per_formula_unit": 15.1, "electronic_permittivity_tensor": [[9.02, 0, 0], [0, 9.02, 0], [0, 0, 8.68]], "born_charges_e": [{"site": "Ag", "mean": 1.62, "tensor": [[1.6, 0, 0], [0, 1.6, 0], [0, 0, 1.67]]}, {"site": "Sc", "mean": 3.79, "tensor": [[4.25, 0, 0], [0, 4.25, 0], [0, 0, 2.87]]}, {"site": "Se", "mean": -2.7, "tensor": [[-2.92, 0, 0], [0, -2.92, 0], [0, 0, -2.27]]}]}, "structure": {"cell": {"a": 3.896, "c": 6.626}, "sites": [["Ag", "1a", 0, 0, 0], ["Sc", "1b", 0, 0, 0.5], ["Se", "2d", "1/3", "2/3", 0.2683]], "relaxed_in": "r²SCAN", "starting_structure": "a calculated one from the Materials Project"}, "ground_state": {"method": "r²SCAN", "program": "dft", "energy_above_hull_meV_per_atom": 0, "magnetic_order": "none"}, "notes_on_the_results": {"notes": ["Where the gap without exact exchange is narrow or closed, as it is here, HSE06's electronic permittivity can be far off."]}, "run_times": {"this_property": ["HSE06 single point (4 atoms, 75 k-points): 14 s on 16 vCPUs (AMD EPYC).", "HSE06 DFPT permittivity and Born charges with their ground state (4 atoms, 75 k-points, 600-point k-mesh for the field's response in a reduced basis, 18-point k-mesh for the exact exchange in that response): 5.0 min on 16 vCPUs (Intel Xeon).", "Together these used 83 vCPU-minutes."]}}